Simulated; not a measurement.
{"subject": "A step of wet etching: the Ga–O bond of GaCl₂(H₂O)–OGa(OH)₂(H₂O), attacked in water by HF, with 3 further water molecules", "context": "The cluster is a free molecule that stands for one site of Ga₂O₃, with no lattice to hold it. A metal starts with at most four neighbours here, fewer than it has in many solids, and so may react far more easily than its film. Its levels include its uptake of water, which is taken to be fast, so they aren't like for like with a nonmetal's. It can take up only the case's own few waters, which it shares with any second metal, so it may still have too few. The etchant is met in dilute HF. Clusters and etchants are crossed systematically, so this needn't be a workable etch, and one step's rate isn't a film's etch rate.", "cluster_smiles": "[OH][Ga]([OH])(<-[OH2])[O:2][Ga:1](<-[OH2])([Cl])[Cl]", "etchant_smiles": "[FH:3]", "numbered_atoms": "1 is the centre, 2 leaves it, and 3 or an atom like it attacks. Protons on N, O, S and halogens are free to move, so the names are of the starting forms.", "total_charge": 0, "method": {"search": "A learned potential (OrbMol-v2), with a correction for the solvent that we fitted to DFT, searched at random for the complexes, intermediates and saddles, with protons passing directly or by way of the other molecules. It kept only paths on which the named etchant breaks the named bond, though a water may bind the centre too, and which leave the cluster's other bonds whole. So an attack by another of the molecules, on another bond or on a capping group may be faster. It also left out structures with a further bridge to a metal, which can be much lower. Most of that search ran on a quicker network that we taught to copy the potential, which then refined the lowest. A second search tried more of the waters on each metal, and other ways of sharing them and their protons, at the minima and saddles of the likelier paths, and a third did so again at those that then seemed to decide the barrier. DFT converged those that seemed clearly lower, and ωB97M-V chose among them. B3LYP-D4 binds each of a metal's ligands about 10 kJ/mol more weakly than ωB97M-V. That, and its liking for H₃O⁺, were then allowed for in choosing those forms, the paths and the side wells. All structures are closed shells, so no path by way of radicals, or of the solid's own electrons and holes, was searched.", "structures_and_vibrations": "B3LYP-D4 in PySCF, in a C-PCM continuum of water with SMD's radii (but at least 2 Å for metals), then converged the lowest candidates, followed each saddle downhill to both its ends by relaxations in short steps, and gave the vibrations, by differences of its forces. Its basis is def2-SVP on H to F, and def2-TZVP on heavier atoms without the main groups' f functions, with diffuse functions on N, chalcogens and halogens. Every structure, vibration and energy here is from DFT or beyond. ", "energies": "Final energies are single points by PySCF, in the def2-TZVPD basis with density fitting, in SMD's continuum of water at 25 °C, with SMD18's radii for Br and I and at least 2 Å for each metal. Elements past Kr have def2's scalar-relativistic core potentials, and there is no other relativity, no spin–orbit coupling and no counterpoise correction. The second continuum is C-PCM, with 1.2 times the van der Waals radii (1.32 Å for H, and at least 2.4 Å for metals) and no surface tensions. The values in a vacuum are on the same structures. There most ions with two or more negative charges don't bind their last electrons, which only the basis holds in. CCSD(T) is a composite estimate of its basis limit in a vacuum, with ωB97M-V's solvation energy added: Hartree–Fock in quadruple zeta, MP2's correlation extrapolated from triple and quadruple zeta (both by PySCF), and Psi4's DLPNO-CCSD(T) less its local MP2 in triple zeta, with its normal cut-offs, but for a tight one on pairs and looser ones on triples. The bases are jun-cc-pV(n+d)Z for H, B to F and Al to Cl, cc-pwCVnZ for the d block, and aug-cc-pwCVnZ less its highest diffuse shell for the heavier p block, with core potentials from Cu on. The d block's outer cores and the heavier p block's d shells are correlated, and other cores are frozen. On 14 small reactions of ours, the local approximation was 0.014 eV (0.6% of their mean size) from canonical CCSD(T) on average, and at most 0.04 eV (3%), and bound every complex a little too weakly.", "charges_and_bond_orders": "Charges, Wiberg's bond orders (both in intrinsic atomic orbitals) and frontier levels are ωB97M-V's in SMD. Atoms are numbered by their lines in that point's own structure, and angles are in degrees.", "free_energies": "A free energy adds to each method's energy the zero-point and thermal terms of a rigid rotor and harmonic oscillator, with Grimme's free-rotor entropy for soft modes, at 1 mol/L. Each state is the lowest arrangement that was found for it, with no symmetry number or entropy of conformers, so values are for one bond. Changes of conformer and of hydrogen bonds, the moves of protons away from an intermediate's centre or within the reactants' and products' complexes, and a metal's uptake of water are all taken to be fast.", "barriers_and_rates": "The barrier is the largest rise in free energy along the path, from the separate reactants, their complex, or any intermediate that is reached before that rise's top. B3LYP-D4, with estimated thermal terms, judges which minima off the path are so reached. But where such a minimum seemed deep enough to raise the barrier, and its way in lay within about 30 kJ/mol of that top, ωB97M-V at 25 °C settles it for all methods. Every method's barrier is along the path that is lowest by ωB97M-V, which needn't be its own lowest. Rates are Eyring's, with no tunnelling or recrossing. The continuum is that of pure water at 25 °C at every temperature, which is a rough stand-in for a hot or concentrated bath, and its own entropy is counted in the energy. Bringing molecules together costs a gas's entropy here, so a barrier from the separate reactants probably grows too fast with temperature, by roughly 15 kJ/mol in 100 K, and these rates give no reliable activation energy."}, "known_errors": "These calculations missed their check against measurements, in every method. On 31 measured rates of molecules in water, ωB97M-V's barriers are 13 kJ/mol (17%) off on average, which is over a hundredfold in rate. It orders 49 of 53 clearly different pairs of molecules' rates rightly, but its differences are about as far off as the measured ones are large. Against 19 etch rates of Si, Ge and their compounds, each taken as one site's barrier, it's 27 kJ/mol (30%) off, and orders only 16 of 21 clear pairs rightly, so it doesn't predict selectivities. Its 22 activation energies are 30 kJ/mol (51%) too low on average. No molecule tested an oxidation, fluoride's attack on Si, or any bond of Si or Ge but Si–O, and nothing tested HfO₂, ZrO₂, a low-k film or any III–V compound but AlN. For metals, ωB97M-V's barriers are 15 kJ/mol (29%) too low on average for eight exchanges on dissolved Al and Ga. Against nine etch rates of metals' oxides they are 44 (54%) too low, and order only 8 of 14 clear pairs rightly. In our own tests, three new searches in place of the one, with an earlier and less thorough way of following them up, moved 102 barriers by 4 kJ/mol (6%) on average, 13 of them by over 10, and by at most 26. Converging and vibrating the structures again in a triple-zeta basis on every atom moved 21 smaller cases' barriers by 1.2 kJ/mol (1.4%) on average, and by at most 4. The forces leave out the grid's response. Adding it, on a finer grid, moved 34 structures' free energies by 0.3 kJ/mol on average (0.4% of a typical barrier), and by at most 3.", "separate_reactants": {"about": "The zero of every level is the cluster alone at 1 mol/L, and the etchant together with its waters at 1 mol/L, each in the continuum. The cluster's form has OH(Ga) and OH(Ga)(Ga) in place of the named form's O(Ga)(Ga) and OH₂(Ga), since none was found that is clearly lower by ωB97M-V. Its metal has taken up no more water there, so the other levels include any that it then binds.", "cluster": {"centre": "Ga6", "centre's_charge": 1.1, "centre's_neighbours": [{"atoms": "Ga6–O5", "group": "OH(Ga), which leaves", "length_ang": 1.914, "bond_order": 0.47, "charge": -0.81, "hydrogen_bonds_accepted": 0}, {"atoms": "Ga6–O7", "group": "OH", "length_ang": 1.854, "bond_order": 0.61, "charge": -0.85, "hydrogen_bonds_accepted": 1, "angle_from_the_leaving_atom": 99}, {"atoms": "Ga6–Cl8", "group": "Cl", "length_ang": 2.198, "bond_order": 0.85, "charge": -0.41, "hydrogen_bonds_accepted": 0, "angle_from_the_leaving_atom": 108}, {"atoms": "Ga6–Cl9", "group": "Cl", "length_ang": 2.2, "bond_order": 0.84, "charge": -0.41, "hydrogen_bonds_accepted": 0, "angle_from_the_leaving_atom": 109}], "highest_filled_eV": -10.901, "lowest_empty_eV": 0.189}, "etchant_with_its_waters": {"molecules": "HF + 3 H₂O", "highest_filled_eV": -11.694}}, "mechanism": "binding first: the metal takes a new group, beside its waters or in place of one, and the bond breaks afterwards", "lowest_path_found": [{"point": "the reactants' complex", "molecules": "Ga₂H₁₁O₇Cl₂⁺ + F⁻ + H₂O", "free_energy_at_25_C_kJ_per_mol": {"ωB97M-V": -9.3, "PBE0-D3(BJ)": 1.7, "r²SCAN-D4": -16.5, "LC-ωPBE-D3(BJ)": 0.3, "ωB97M-V in C-PCM": -14.8}, "energy_without_thermal_terms_by_ωB97M-V_kJ_per_mol": -87.7, "centre": "Ga6", "centre's_charge": 1.08, "centre's_neighbours": [{"atoms": "Ga6–O5", "group": "OH(Ga), which leaves", "length_ang": 1.887, "bond_order": 0.52, "charge": -0.81, "hydrogen_bonds_accepted": 0}, {"atoms": "Ga6–O7", "group": "OH", "length_ang": 1.846, "bond_order": 0.63, "charge": -0.88, "hydrogen_bonds_accepted": 1, "angle_from_the_leaving_atom": 99}, {"atoms": "Ga6–Cl8", "group": "Cl", "length_ang": 2.199, "bond_order": 0.86, "charge": -0.41, "hydrogen_bonds_accepted": 0, "angle_from_the_leaving_atom": 111}, {"atoms": "Ga6–Cl9", "group": "Cl", "length_ang": 2.23, "bond_order": 0.78, "charge": -0.42, "hydrogen_bonds_accepted": 1, "angle_from_the_leaving_atom": 108}]}, {"point": "saddle 1", "what": "Between the two ends of its descents, Ga6–F10 forms.", "unstable_mode_per_cm": "105i", "that_mode_mostly_changes": ["Ga6–F10"], "free_energy_at_25_C_kJ_per_mol": {"ωB97M-V": 5.6, "PBE0-D3(BJ)": 25.7, "r²SCAN-D4": 0.4, "LC-ωPBE-D3(BJ)": 20.0, "ωB97M-V in C-PCM": 1.9}, "energy_without_thermal_terms_by_ωB97M-V_kJ_per_mol": -72.0, "centre": "Ga6", "centre's_charge": 1.05, "centre's_neighbours": [{"atoms": "Ga6–O5", "group": "OH(Ga), which leaves", "length_ang": 1.899, "bond_order": 0.49, "charge": -0.81, "hydrogen_bonds_accepted": 0}, {"atoms": "Ga6–O7", "group": "OH", "length_ang": 1.857, "bond_order": 0.62, "charge": -0.88, "hydrogen_bonds_accepted": 1, "angle_from_the_leaving_atom": 107}, {"atoms": "Ga6–Cl8", "group": "Cl", "length_ang": 2.209, "bond_order": 0.84, "charge": -0.41, "hydrogen_bonds_accepted": 0, "angle_from_the_leaving_atom": 116}, {"atoms": "Ga6–Cl9", "group": "Cl", "length_ang": 2.27, "bond_order": 0.74, "charge": -0.48, "hydrogen_bonds_accepted": 0, "angle_from_the_leaving_atom": 101}, {"atoms": "Ga6–F10", "group": "F", "length_ang": 2.561, "bond_order": 0.14, "charge": -0.65, "hydrogen_bonds_accepted": 2, "angle_from_the_leaving_atom": 77}]}, {"point": "intermediate 1", "what": "an intermediate with the bond whole, and a new group other than water on the metal", "molecules": "Ga₂H₅O₄Cl₂F + 4 H₂O", "free_energy_at_25_C_kJ_per_mol": {"ωB97M-V": -20.3, "PBE0-D3(BJ)": -22.7, "r²SCAN-D4": -26.3, "LC-ωPBE-D3(BJ)": -17.8, "ωB97M-V in C-PCM": -22.0}, "energy_without_thermal_terms_by_ωB97M-V_kJ_per_mol": -90.1, "centre": "Ga6", "centre's_charge": 1.12, "centre's_neighbours": [{"atoms": "Ga6–O5", "group": "OH(Ga), which leaves", "length_ang": 1.874, "bond_order": 0.52, "charge": -0.84, "hydrogen_bonds_accepted": 0}, {"atoms": "Ga6–Cl8", "group": "Cl", "length_ang": 2.191, "bond_order": 0.87, "charge": -0.4, "hydrogen_bonds_accepted": 0, "angle_from_the_leaving_atom": 111}, {"atoms": "Ga6–Cl9", "group": "Cl", "length_ang": 2.205, "bond_order": 0.82, "charge": -0.41, "hydrogen_bonds_accepted": 1, "angle_from_the_leaving_atom": 110}, {"atoms": "Ga6–F10", "group": "F", "length_ang": 1.827, "bond_order": 0.53, "charge": -0.6, "hydrogen_bonds_accepted": 1, "angle_from_the_leaving_atom": 105}]}, {"point": "saddle 2", "what": "Between the two ends of its descents, Ga6–O5 breaks.", "unstable_mode_per_cm": "63i", "that_mode_mostly_changes": ["O5–Ga6"], "free_energy_at_25_C_kJ_per_mol": {"ωB97M-V": 1.5, "PBE0-D3(BJ)": 13.7, "r²SCAN-D4": -1.4, "LC-ωPBE-D3(BJ)": 14.6, "ωB97M-V in C-PCM": -5.9}, "energy_without_thermal_terms_by_ωB97M-V_kJ_per_mol": -76.4, "centre": "Ga6", "centre's_charge": 1.09, "centre's_neighbours": [{"atoms": "Ga6–O5", "group": "OH(Ga), which leaves", "length_ang": 2.908, "bond_order": 0.09, "charge": -0.89, "hydrogen_bonds_accepted": 0}, {"atoms": "Ga6–O7", "group": "OH", "length_ang": 1.863, "bond_order": 0.59, "charge": -0.83, "hydrogen_bonds_accepted": 2, "angle_from_the_leaving_atom": 77}, {"atoms": "Ga6–Cl8", "group": "Cl", "length_ang": 2.205, "bond_order": 0.83, "charge": -0.42, "hydrogen_bonds_accepted": 0, "angle_from_the_leaving_atom": 78}, {"atoms": "Ga6–Cl9", "group": "Cl", "length_ang": 2.242, "bond_order": 0.79, "charge": -0.46, "hydrogen_bonds_accepted": 0, "angle_from_the_leaving_atom": 173}, {"atoms": "Ga6–F10", "group": "F", "length_ang": 1.838, "bond_order": 0.51, "charge": -0.6, "hydrogen_bonds_accepted": 1, "angle_from_the_leaving_atom": 72}], "other_imaginary_modes_counted_as_real_per_cm": ["31i"]}, {"point": "the products' complex", "molecules": "GaH₆O₄⁺ + GaHOCl₂F⁻ + 3 H₂O", "free_energy_at_25_C_kJ_per_mol": {"ωB97M-V": -6.7, "PBE0-D3(BJ)": -12.4, "r²SCAN-D4": -14.3, "LC-ωPBE-D3(BJ)": -4.3, "ωB97M-V in C-PCM": -6.2}, "energy_without_thermal_terms_by_ωB97M-V_kJ_per_mol": -76.8, "centre": "Ga6", "centre's_charge": 1.11, "centre's_neighbours": [{"atoms": "Ga6–O5", "group": "OH(Ga), which leaves", "length_ang": 4.172, "bond_order": 0, "charge": -0.92, "hydrogen_bonds_accepted": 0}, {"atoms": "Ga6–O7", "group": "OH", "length_ang": 1.845, "bond_order": 0.63, "charge": -0.86, "hydrogen_bonds_accepted": 1}, {"atoms": "Ga6–Cl8", "group": "Cl", "length_ang": 2.2, "bond_order": 0.85, "charge": -0.41, "hydrogen_bonds_accepted": 0}, {"atoms": "Ga6–Cl9", "group": "Cl", "length_ang": 2.216, "bond_order": 0.8, "charge": -0.42, "hydrogen_bonds_accepted": 1}, {"atoms": "Ga6–F10", "group": "F", "length_ang": 1.841, "bond_order": 0.5, "charge": -0.59, "hydrogen_bonds_accepted": 1}]}], "barrier": {"at_25_C_kJ_per_mol": {"ωB97M-V": 21.8, "PBE0-D3(BJ)": 36.4, "r²SCAN-D4": 24.9, "LC-ωPBE-D3(BJ)": 32.3, "ωB97M-V in C-PCM": 16.7}, "range_over_the_methods_kJ_per_mol": 19.7, "that_range_as_percent_of_ωB97M-V's_barrier": 90, "by_ωB97M-V_it_runs": "from intermediate 1 to saddle 2", "its_parts_by_ωB97M-V_kJ_per_mol": {"energy_in_a_vacuum": 63.3, "the_continuum": -49.5, "zero_point_energy": 4.1, "thermal_enthalpy": -2.7, "minus_T_times_entropy": 6.7}, "the_same_rise_by_the_structures'_B3LYP-D4_kJ_per_mol": 36.0}, "rates": [{"celsius": 25, "barrier_by_ωB97M-V_kJ_per_mol": 21.8, "log10_of_the_rate_per_second_with_1_mol_per_L_of_etchant": {"ωB97M-V": 9.0, "PBE0-D3(BJ)": 6.4, "r²SCAN-D4": 8.4, "LC-ωPBE-D3(BJ)": 7.1, "ωB97M-V in C-PCM": 9.9}}, {"celsius": 80, "barrier_by_ωB97M-V_kJ_per_mol": 22.5, "log10_of_the_rate_per_second_with_1_mol_per_L_of_etchant": {"ωB97M-V": 9.5, "PBE0-D3(BJ)": 7.3, "r²SCAN-D4": 9.1, "LC-ωPBE-D3(BJ)": 8.0, "ωB97M-V in C-PCM": 10.3}}], "net_reaction": {"about": "That bond's reaction with the neutral reagent, between separate molecules in the continuum with no explicit water, each at 1 mol/L but for water, which is pure. The form of [OH][Ga]([OH])(<-[OH2])[O][Ga](<-[OH2])([Cl])[Cl] that is used has OH(Ga) and OH(Ga)(Ga) in place of the named form's O(Ga)(Ga) and OH₂(Ga), since none was found that is clearly lower by ωB97M-V. Against eight measured equilibria, ωB97M-V's net reactions are 28 kJ/mol (109%) too favourable for the four in which HF replaces a borate's OH, and 6 (47%) off on average for the rest. Against the NBS tables (Wagman et al., J. Phys. Chem. Ref. Data 11, Suppl. 2, 1982), ωB97M-V in SMD hydrates a lone HF 14 kJ/mol (43%) too weakly, and a water 4 kJ/mol (16%) too strongly, which by itself makes the side with HF too high.", "smiles": "F + [OH][Ga]([OH])(<-[OH2])[O][Ga](<-[OH2])([Cl])[Cl] >> [OH2]->[Ga]([F])([Cl])[Cl] + [OH][Ga]([OH])([OH])<-[OH2]", "free_energy_at_25_C_kJ_per_mol": {"ωB97M-V": 4.3, "PBE0-D3(BJ)": 11.5, "r²SCAN-D4": 7.7, "LC-ωPBE-D3(BJ)": 8.0, "CCSD(T)": 5.3, "ωB97M-V in C-PCM": 15.6}, "energy_without_thermal_terms_by_ωB97M-V_kJ_per_mol": 20.6}, "starts_in_the_search": 11313, "series": ["MCl₂(H₂O)–OM(OH)₂(H₂O), in which what changes is the element M", "GaCl₂(H₂O)–OGa(OH)₂(H₂O) with each etchant"], "structures_ang": {"the separate cluster": ["O 1.676 0.951 2.424", "Ga 1.214 0.053 0.914", "O 1.095 1.254 -0.623", "O 2.348 -1.328 0.574", "O -0.640 -0.435 0.905", "Ga -1.889 -0.538 -0.542", "O -1.164 0.769 -1.640", "Cl -3.871 -0.011 0.248", "Cl -1.831 -2.561 -1.403", "H 1.085 1.699 2.597", "H 0.214 1.114 -1.157", "H -0.931 -0.863 1.729", "H 2.061 -1.847 -0.192", "H 1.839 1.193 -1.247", "H -1.203 0.550 -2.585"], "the reactants' complex": ["O 2.002 1.233 1.692", "Ga 0.796 0.151 0.755", "O 0.847 -1.126 2.401", "O 2.280 -0.987 -0.128", "O -0.825 1.129 1.423", "Ga -2.549 1.303 0.675", "O -2.910 -0.483 0.380", "Cl -3.904 2.324 2.073", "Cl -2.357 2.433 -1.239", "F 2.041 -0.258 -2.535", "O 0.034 -1.908 -2.523", "O 0.773 1.252 -0.973", "O -0.427 -1.237 -0.005", "H 3.149 -0.753 0.236", "H 0.958 -0.673 3.254", "H 2.321 -0.784 -1.120", "H 0.067 -1.698 2.497", "H -3.550 -0.642 -0.331", "H 2.234 2.009 1.163", "H -0.668 -1.603 -3.118", "H -0.537 1.876 1.970", "H 0.801 -1.291 -2.675", "H -0.115 1.521 -1.273", "H 1.225 0.749 -1.729", "H -1.410 -1.047 0.095", "H -0.277 -1.490 -0.966"], "saddle 1": ["O 1.495 -0.019 -2.668", "Ga 0.598 -0.540 -0.858", "O 2.283 0.079 0.190", "O 0.153 1.417 -0.805", "O -0.389 -0.887 0.827", "Ga -0.157 -0.079 2.529", "O 1.191 1.185 2.345", "Cl -1.989 0.179 3.735", "Cl 0.967 -1.721 3.623", "F -1.225 1.798 1.154", "O 1.241 -2.261 -1.187", "O -1.225 -0.775 -1.786", "O -2.994 0.572 -0.354", "H 1.026 0.637 -3.211", "H 2.002 0.557 1.034", "H -0.428 1.652 0.035", "H 0.778 1.999 2.014", "H -2.406 1.033 0.303", "H 0.935 1.991 -0.779", "H 2.837 -0.668 0.469", "H -1.946 -0.276 -1.283", "H 1.128 -2.823 -0.408", "H -0.741 -1.790 0.859", "H -1.253 -0.455 -2.702", "H 1.669 -0.779 -3.248", "H -3.549 -0.025 0.171"], "intermediate 1": ["O 2.687 -1.597 0.117", "Ga 0.980 -1.052 0.448", "O -0.092 -2.152 1.449", "O 1.002 0.573 1.479", "O 0.101 -0.560 -1.168", "Ga 0.489 0.872 -2.313", "O -1.402 1.550 1.449", "Cl 0.179 0.289 -4.402", "Cl -0.661 2.658 -1.726", "F 2.263 1.212 -2.035", "O 2.715 2.235 0.436", "O -2.437 -1.096 -1.239", "O -2.494 -0.957 1.465", "H 3.094 -1.071 -0.589", "H -0.129 -3.054 1.097", "H 1.674 1.249 1.131", "H 0.088 1.020 1.502", "H -1.913 0.702 1.468", "H -1.505 1.891 0.545", "H -3.126 -1.300 2.114", "H 2.686 1.921 -0.494", "H 3.622 2.066 0.737", "H -0.883 -0.817 -1.204", "H -2.637 -1.987 -1.562", "H -1.654 -1.485 1.568", "H -2.647 -1.110 -0.272"], "saddle 2": ["O -1.120 0.996 -1.748", "Ga -1.032 -0.832 -0.716", "O -1.865 -1.775 -2.051", "O 0.937 -0.736 -0.799", "O -1.657 0.102 0.743", "Ga 0.290 2.034 1.710", "O 1.327 0.512 1.427", "Cl -1.123 1.910 3.398", "Cl 1.767 3.648 2.198", "F -0.469 2.698 0.173", "O 1.341 0.777 -3.011", "O 0.516 -1.845 2.531", "O -0.723 -2.603 0.333", "H -0.934 1.699 -1.077", "H -2.208 -1.181 -2.734", "H 1.219 -0.224 0.032", "H 1.249 -0.219 -1.586", "H 2.255 0.683 1.658", "H -1.740 -0.462 1.524", "H -0.286 -2.402 1.219", "H 1.951 1.532 -2.985", "H -0.381 1.058 -2.395", "H 0.809 -0.951 2.217", "H 1.516 0.332 -3.857", "H -0.095 -1.670 3.263", "H -1.545 -3.080 0.532"], "the products' complex": ["O -1.144 1.228 0.008", "Ga -1.239 -0.623 0.536", "O -2.062 -1.444 -0.877", "O 0.597 -1.165 0.628", "O -2.024 -0.777 2.168", "Ga 1.222 1.701 3.020", "O 2.045 0.314 2.125", "Cl 2.628 3.125 3.934", "Cl -0.308 1.025 4.475", "F 0.312 2.589 1.688", "O -0.357 1.583 -2.417", "O -0.576 -1.040 -3.051", "O 1.745 -1.416 -1.697", "H -0.596 1.787 0.622", "H -2.309 -2.361 -0.681", "H 1.188 -0.584 1.234", "H 1.067 -1.273 -0.265", "H 2.621 -0.216 2.698", "H -1.537 -0.294 2.856", "H 0.975 -1.365 -2.316", "H -0.450 0.675 -2.803", "H -0.833 1.405 -0.951", "H -1.207 -1.287 -2.319", "H -0.915 -1.435 -3.868", "H -0.966 2.145 -2.922", "H 2.126 -2.298 -1.827"]}, "run_times": ["search by a learned potential (OrbMol-v2) plus a model of solvation (26 atoms): 849 s on 32 vCPUs (AMD EPYC).", "convergence of saddles, with the descents to their ends, by B3LYP-D4 in C-PCM water, in PySCF, 4 runs (26 atoms): 469 to 930 s each on 16 vCPUs (AMD EPYC).", "relaxation of the lowest candidates by B3LYP-D4 in C-PCM water, in PySCF, 4 runs (26 atoms): 370 to 626 s each on 16 vCPUs (AMD EPYC, Intel Xeon).", "search by a learned potential (OrbMol-v2) plus a model of solvation, 7 runs (11 to 26 atoms): 64 to 1,271 s each on 16 vCPUs (AMD EPYC, Intel Xeon).", "vibrations by B3LYP-D4 in C-PCM water, in PySCF, 7 runs (26 atoms): 774 to 2,296 s each on 32 vCPUs (AMD EPYC, Intel Xeon).", "def2-TZVPD single points in PySCF, in four functionals in SMD water, and in ωB97M-V also in C-PCM and a vacuum, 8 runs (26 atoms): 598 to 1,051 s each on 8 vCPUs (AMD EPYC, Intel Xeon).", "relaxation of the lowest candidates by B3LYP-D4 in C-PCM water, in PySCF (15 atoms): 342 s on 8 vCPUs (AMD EPYC).", "vibrations by B3LYP-D4 in C-PCM water, in PySCF (15 atoms): 307 s on 16 vCPUs (Intel Xeon).", "relaxation of the lowest candidates by B3LYP-D4 in C-PCM water, in PySCF, 8 runs (2 to 11 atoms): 12 to 134 s each on 4 vCPUs (AMD EPYC, Intel Xeon).", "vibrations by B3LYP-D4 in C-PCM water, in PySCF, 5 runs (2 to 11 atoms): 7 to 166 s each on 4 vCPUs (AMD EPYC, Intel Xeon).", "def2-TZVPD single points in PySCF, in four functionals in SMD water, and in ωB97M-V also in C-PCM and a vacuum, 6 runs (2 to 15 atoms): 11 to 477 s each on 4 vCPUs (AMD EPYC, Intel Xeon).", "search by a learned potential (OrbMol-v2) plus a model of solvation, 3 runs (2 to 10 atoms): 11 to 220 s each on 4 vCPUs (AMD EPYC)."]}